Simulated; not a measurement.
{"formula": "KCdSb", "space_group": "P4/nmm", "property": "point defect", "of": {"defect": "Sb vacancy"}, "method": {"name": "r²SCAN+rVV10 supercell at one k-point, searched from several starting structures in PBEsol, corrected for its size, and set against HSE06's band edges", "program": "VASP 6.6.1, with our DFT code for the band edges and the permittivity, and pydefect 0.10.1 for the correction", "known_error": "Seven anion vacancies' levels were 0.6 eV from measured ones on average; formation energies were 0.5 eV off for Schottky and Frenkel pairs, nearly all in halides, and a like calculation of neutral oxygen vacancies was 0.8 eV off; those tests had no host whose gap r²SCAN closes."}, "notes": ["The remaining notes are on the crystal's structure and ground state.", "A real form can lie above another if it is made at high pressure or temperature. DFT can also misrank two forms, as r²SCAN puts rutile above anatase, and hcp Co above bcc."], "caution": "Some of these results are doubtful; see the notes after them.", "structure": {"origin_choice": 2, "cell": {"a": 4.786, "c": 8.218}, "sites": [["K", "2c", 0.25, 0.25, 0.3431], ["Cd", "2a", 0.75, 0.25, 0], ["Sb", "2c", 0.25, 0.25, 0.7877]], "relaxed_in": "r²SCAN+rVV10", "starting_structure": "a calculated one from the Materials Project"}, "values": {"host_band_gap_eV": 0.37, "stable_charges": [1, 0], "further_charges_may_be_stable": true, "transition_levels": [{"charges": "+1/0", "above_valence_band_eV": 0.36, "below_conduction_band_eV": 0.01, "kind": "shallow donor"}], "formation_energy_with_fermi_level_at_valence_band_top_eV": {"+3": 1.77, "+2": 1.42, "+1": 0.97, "0": 1.33}, "formation_energy_with_fermi_level_in_mid_gap_eV": 1.16, "growth_for_these_energies": {"favours_the_defect": "most", "chemical_potentials_from_elements_at_0_K_eV": {"Sb": -1.04}, "in_equilibrium_with": ["solid KCd₁₃ from the Materials Project", "solid K₁₁Cd₂Sb₅ from the Materials Project"]}, "opposite_growth": {"chemical_potentials_from_elements_at_0_K_eV": {"Sb": 0.0}, "in_equilibrium_with": ["elemental Sb"], "adds_to_formation_energy_eV": 1.04}}, "ground_state": {"method": "r²SCAN+rVV10", "program": "our DFT code", "energy_above_hull_meV_per_atom": 6, "magnetic_order": "none"}, "notes_on_the_results": {"notes": ["Charges from +3 to +1 were calculated, in a supercell of 48 atoms whose images lie 12.6 Å apart. There, at one mean-value k-point, away from Γ, VASP relaxed six defect structures with PBEsol, and then, with r²SCAN+rVV10, the best at each charge that the defect held. A relaxation stops, often at its first step in the second functional, once it is predicted to gain under 4 meV more in the first or 8 meV in the second, and that gain is counted. One that runs out of steps may have up to 50 meV left. The size correction (after Kumagai and Oba) uses a static permittivity of 9.7 to 19.0 by axis, from our DFT code's perturbation theory with r²SCAN. That functional gives this crystal a direct gap of only 0.08 eV, so the permittivity is a rough one, from a coarse k-mesh that avoids the points of high symmetry.", "Aligned by the mean electrostatic potential, HSE06's valence-band top lies 0.12 eV below r²SCAN+rVV10's, and its conduction-band bottom 0.22 eV above r²SCAN+rVV10's, whose gap is 0.04 eV with the supercell's settings. Since its bands meet or nearly do, r²SCAN+rVV10's edges needn't be the same states as HSE06's, so whatever rests on them is rough. Spin–orbit coupling is left out, and may narrow that gap by up to a few tenths of an eV. Unless it is said below, a deep level stays put while those edges move, so its depth changes by that edge's shift.", "The level (+1/0) is shallow: no supercell had that charge, and a hydrogen-like model with a calculated band mass of 0.19 free-electron masses binds it by roughly 0.011 eV.", "At a charge of +1, its 4 nearest Cd (at first 2.96 Å away) move about 0.2 Å inwards, and its 4 nearest K (at first 3.55 Å away) move about 0.05 Å outwards.", "No run was made at a charge of 0, so a deeper state there isn't ruled out. No run was made at a negative charge, since the search stops where PBEsol shows no level of the defect's own for more electrons, so such a state isn't ruled out.", "At a charge of +2, where it isn't stable, the last carriers may be the band's own, which only so small a cell holds near the defect. With so narrow a gap in r²SCAN the bands are far from parabolic, so the band mass is rough, and so is a shallow level's depth.", "The remaining notes are on the crystal's structure and ground state.", "The crystal lies 6 meV per atom above another structure of this formula, one built by analogy with a form of NaCdSb, in space group Pnma.", "In r²SCAN+rVV10, a gap as narrow as this crystal's is often half the real one, or less."]}, "run_times": {"this_property": ["Our DFT code, r²SCAN single point, 2 runs (6 atoms): 9 s (75 k-points) and 17 s (486 k-points) on 4 vCPUs.", "Our DFT code, r²SCAN single point with band energies, 4 runs (6 atoms, 256 k-points): from 11 s (bands at 4 k-points) to 20 s (bands at 126 k-points) on 4 vCPUs (AMD EPYC), summing to 58 s.", "Our DFT code, HSE06 single point with band energies, 6 runs (6 atoms, 72 k-points): from 50 s (bands at 3 k-points) to 77 s (bands at 6 k-points) on 16 vCPUs (AMD EPYC), summing to 6.1 min.", "Our DFT code, r²SCAN single point with band energies (6 atoms, 108 k-points, bands at 4 k-points): 6 s on 4 vCPUs (AMD EPYC).", "Our DFT code, r²SCAN DFPT permittivity and Born charges with their ground state (6 atoms, 75 k-points): 4.0 min on 4 vCPUs (AMD EPYC).", "Our DFT code, r²SCAN DFPT Γ-point phonons with their ground state (6 atoms, 75 k-points): 8.1 min on 4 vCPUs (AMD EPYC).", "pydefect, finite-size charge corrections, 9 runs: 2 to 3 s each on 4 vCPUs (AMD EPYC), summing to 25 s.", "Its runs, timed or not, include those on the perfect crystal, and any on an element, but not those behind its hull of competing phases."]}}